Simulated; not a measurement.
{"formula": "TaMo", "space_group": "P2_1/m", "property": "Bader charges", "method": {"name": "r²SCAN, with Bader's analysis of the density", "program": "our DFT code", "known_error": "In our tests on over 100 crystals, our DFT code's and VASP's mean charges of an element differed by 0.01 e in the median, and by about 0.3 e at most, in perchlorates, where our DFT code's match a calculation with all the electrons."}, "notes": ["Sites are numbered by element in the order of the structure's list, and are given only where an element's atoms differ by 0.05 e or more.", "A Bader charge is not an oxidation state: in a salt it's usually smaller, and in an alloy it also counts how the atoms share the space.", "Our own script averages the atoms' charges, and gives any maximum of the density on a bond between two like atoms of a non-metal or metalloid to those atoms.", "Electrons between the atoms, as in an electride, count as an atom's unless the density has a maximum there.", "The values leave out spin–orbit coupling."], "structure": {"cell": {"a": 5.409, "b": 4.527, "c": 5.524, "beta": 99.31}, "sites": [["Ta", "2e", 0.1188, 0.25, 0.1866], ["Ta", "2e", 0.6384, 0.25, 0.4395], ["Mo", "2e", 0.1306, 0.25, 0.6907], ["Mo", "2e", 0.6128, 0.25, 0.9344]], "relaxed_in": "r²SCAN", "starting_structure": "a calculated one from the Alexandria database"}, "values": {"mean_charges_e": {"Ta": 0.47, "Mo": -0.47}, "charges_of_unlike_sites_e": {"Ta1": 0.53, "Ta2": 0.41, "Mo1": -0.55, "Mo2": -0.39}, "mean_basin_volumes_Å3": {"Ta": 15.9, "Mo": 17.4}}, "ground_state": {"method": "r²SCAN", "program": "our DFT code", "energy_above_hull_meV_per_atom": 7, "magnetic_order": "none"}, "notes_on_the_results": {"notes": ["The remaining notes are on the crystal's structure and ground state.", "The crystal lies 7 meV per atom above another structure of this formula, one from OQMD in space group Pm-3m."]}, "run_times": {"this_property": ["Our DFT code, r²SCAN single point with Bader charges (8 atoms, 672 k-points): 15 s on 16 vCPUs (Intel Xeon)."]}}